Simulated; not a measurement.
{"material": "amorphous Sc₀.₈Ti₀.₂O₁.₆ on GaN", "family": "amorphous insulators on GaN and silicon carbide", "design": {"channel": "GaN", "host": "Sc", "guest": "Ti", "share": 0.2, "nitrogen": 0}, "what": "one periodic stack of amorphous Sc₀.₈Ti₀.₂O₁.₆ and GaN(0001), with two interfaces", "formula": "Ga120Sc36Ti9H18N120O81", "method": "Quenched from the melt with the learned potential PET-MAD, and partly relaxed in r²SCAN with the channel's inner planes held. The barriers use this stack's line-up, HSE06 edges for the channel, and dielectric-dependent PBE0 edges for the vibrating glass. The channel is two mirrored halves, whose backs are capped with hydrogen and face each other across a gap.", "check_against_measurements": {"summary": "Barriers for holes were compared with 18 photoemission values from three groups, mostly of simple oxides on GaN. A change of insulator within one group's values was 0.63 eV off, against 1.03 eV for predicting no change, but among the metal oxides alone it was hardly better than predicting no change. Barriers for electrons failed the same check (1.6 eV off, no better than no change), and oxynitrides, the interface's own dipole and the other properties are unchecked.", "properties": {"barrier for holes": {"bar": "missed, with an error in a change of 0.63 eV, where 0.5 was allowed and predicting no change gives 1.03", "least_change_taken_as_resolved": "0.65 eV"}}, "failed": {"barrier for electrons": "an error in a change of 1.63 eV, against a bar of 0.50 and 1.60 for predicting no change"}}, "known_limit": "Against 12 measured cases on GaN and SiC, ten of this method's conduction edges were within about 0.8 eV, as often high as low. MgO's was about 3 eV too low, and that of an oxide of Al and Ti 1.5 eV too high. So a change in the barrier for electrons between insulators was no better than predicting none.", "caveats": ["By our own rule, a cell is partly crystallised if its cations' strongest Bragg peak is over half a perfect crystal's. Glassy ones have 0.15 to 0.4 of it, and some lie between.", "The hybrid's gaps of these glasses can miss those of real films by about 2 eV either way. Silica's is 9.9 eV against a measured 8.9 (Afanas'ev and Stesmans, 2000), and MgO's barriers on GaN are 2.3 eV for holes and 0.1 for electrons, against a measured 1.2 and 2.8 (Supardan and colleagues, 2019)."], "quench_ps": 13.8, "partly_crystallised": false, "strongest_bragg_peak_of_the_cations": 0.39, "barriers_ev": {"electrons": 2.019, "holes": 0.363}, "r2scan_gap_at_one_k_point_ev": 2.2, "largest_force_left_ev_angstrom": 0.113, "structure_from_learned_potential": {"lattice_angstrom": [[9.567, 5.524, 0.0], [-9.567, 5.524, 0.0], [0.0, 0.0, 46.611]], "sites_fractional": [["Ga", 0.005, 0.4995, 0.6032], ["Ga", 0.1689, 0.8326, 0.6002], ["Ga", 0.0001, 0.9978, 0.6002], ["Ga", 0.1695, 0.3349, 0.6022], ["Ga", 0.3346, 0.665, 0.6031], ["Ga", 0.335, 0.1612, 0.6018], ["Ga", 0.5007, 0.5015, 0.6024], ["Ga", 0.6693, 0.8314, 0.6036], ["Ga", 0.4993, 0.9966, 0.6027], ["Ga", 0.6685, 0.3317, 0.5949], ["Ga", 0.834, 0.6673, 0.5999], ["Ga", 0.8394, 0.165, 0.6033], ["N", 0.1682, 0.6653, 0.588], ["N", 0.3358, 0.9981, 0.5872], ["N", 0.17, 0.167, 0.5885], ["N", 0.3347, 0.4995, 0.588], ["N", 0.5024, 0.8321, 0.5894], ["N", 0.5007, 0.3323, 0.5888], ["N", 0.6667, 0.6651, 0.5876], ["N", 0.8334, 0.9985, 0.5879], ["N", 0.6697, 0.1641, 0.5893], ["N", 0.8367, 0.4992, 0.5885], ["N", 0.002, 0.8322, 0.587], ["N", 0.0017, 0.3325, 0.5884], ["Ga", 0.1673, 0.6663, 0.5463], ["Ga", 0.3337, 0.9997, 0.5458], ["Ga", 0.167, 0.1671, 0.5464], ["Ga", 0.3331, 0.5002, 0.5464], ["Ga", 0.5002, 0.8325, 0.547], ["Ga", 0.4983, 0.3335, 0.5457], ["Ga", 0.6662, 0.667, 0.5462], ["Ga", 0.8328, 0.9994, 0.5463], ["Ga", 0.6672, 0.164, 0.5459], ["Ga", 0.836, 0.5017, 0.5455], ["Ga", 0.0008, 0.8338, 0.5455], ["Ga", 0.0003, 0.3331, 0.5466], ["N", 0.0, 0.5, 0.5325], ["N", 0.1667, 0.8333, 0.5325], ["N", 0.0, 0.0, 0.5325], ["N", 0.1667, 0.3333, 0.5325], ["N", 0.3333, 0.6667, 0.5325], ["N", 0.3333, 0.1667, 0.5325], ["N", 0.5, 0.5, 0.5325], ["N", 0.6667, 0.8333, 0.5325], ["N", 0.5, 0.0, 0.5325], ["N", 0.6667, 0.3333, 0.5325], ["N", 0.8333, 0.6667, 0.5325], ["N", 0.8333, 0.1667, 0.5325], ["Ga", 0.0, 0.5, 0.4905], ["Ga", 0.1667, 0.8333, 0.4905], ["Ga", 0.0, 0.0, 0.4905], ["Ga", 0.1667, 0.3333, 0.4905], ["Ga", 0.3333, 0.6667, 0.4905], ["Ga", 0.3333, 0.1667, 0.4905], ["Ga", 0.5, 0.5, 0.4905], ["Ga", 0.6667, 0.8333, 0.4905], ["Ga", 0.5, 0.0, 0.4905], ["Ga", 0.6667, 0.3333, 0.4905], ["Ga", 0.8333, 0.6667, 0.4905], ["Ga", 0.8333, 0.1667, 0.4905], ["N", 0.1667, 0.6667, 0.4768], ["N", 0.3333, 1.0, 0.4768], ["N", 0.1667, 0.1667, 0.4768], ["N", 0.3333, 0.5, 0.4768], ["N", 0.5, 0.8333, 0.4768], ["N", 0.5, 0.3333, 0.4768], ["N", 0.6667, 0.6667, 0.4768], ["N", 0.8333, 1.0, 0.4768], ["N", 0.6667, 0.1667, 0.4768], ["N", 0.8333, 0.5, 0.4768], ["N", 0.0, 0.8333, 0.4768], ["N", 1.0, 0.3333, 0.4768], ["Ga", 0.1667, 0.6667, 0.4348], ["Ga", 0.3333, 1.0, 0.4348], ["Ga", 0.1667, 0.1667, 0.4348], ["Ga", 0.3333, 0.5, 0.4348], ["Ga", 0.5, 0.8333, 0.4348], ["Ga", 0.5, 0.3333, 0.4348], ["Ga", 0.6667, 0.6667, 0.4348], ["Ga", 0.8333, 1.0, 0.4348], ["Ga", 0.6667, 0.1667, 0.4348], ["Ga", 0.8333, 0.5, 0.4348], ["Ga", 0.0, 0.8333, 0.4348], ["Ga", 1.0, 0.3333, 0.4348], ["N", 0.0, 0.5, 0.4211], ["N", 0.1667, 0.8333, 0.4211], ["N", 0.0, 0.0, 0.4211], ["N", 0.1667, 0.3333, 0.4211], ["N", 0.3333, 0.6667, 0.4211], ["N", 0.3333, 0.1667, 0.4211], ["N", 0.5, 0.5, 0.4211], ["N", 0.6667, 0.8333, 0.4211], ["N", 0.5, 0.0, 0.4211], ["N", 0.6667, 0.3333, 0.4211], ["N", 0.8333, 0.6667, 0.4211], ["N", 0.8333, 0.1667, 0.4211], ["Ga", 0.0, 0.5, 0.3791], ["Ga", 0.1667, 0.8333, 0.3791], ["Ga", 0.0, 0.0, 0.3791], ["Ga", 0.1667, 0.3333, 0.3791], ["Ga", 0.3333, 0.6667, 0.3791], ["Ga", 0.3333, 0.1667, 0.3791], ["Ga", 0.5, 0.5, 0.3791], ["Ga", 0.6667, 0.8333, 0.3791], ["Ga", 0.5, 0.0, 0.3791], ["Ga", 0.6667, 0.3333, 0.3791], ["Ga", 0.8333, 0.6667, 0.3791], ["Ga", 0.8333, 0.1667, 0.3791], ["N", 0.1667, 0.6667, 0.3653], ["N", 0.3333, 1.0, 0.3653], ["N", 0.1667, 0.1667, 0.3653], ["N", 0.3333, 0.5, 0.3653], ["N", 0.5, 0.8333, 0.3653], ["N", 0.5, 0.3333, 0.3653], ["N", 0.6667, 0.6667, 0.3653], ["N", 0.8333, 1.0, 0.3653], ["N", 0.6667, 0.1667, 0.3653], ["N", 0.8333, 0.5, 0.3653], ["N", 0.0, 0.8333, 0.3653], ["N", 1.0, 0.3333, 0.3653], ["H", 0.3333, 1.0, 0.3435], ["H", 0.1667, 0.1667, 0.3435], ["H", 0.3333, 0.5, 0.3435], ["H", 0.5, 0.8333, 0.3435], ["H", 0.6667, 0.6667, 0.3435], ["H", 0.6667, 0.1667, 0.3435], ["H", 0.8333, 0.5, 0.3435], ["H", 0.0, 0.8333, 0.3435], ["H", 1.0, 0.3333, 0.3435], ["Ga", 0.0055, 0.503, 0.0001], ["Ga", 0.1672, 0.8356, 0.0012], ["Ga", 0.9962, 0.0025, 0.999], ["Ga", 0.166, 0.3314, 0.9999], ["Ga", 0.3328, 0.6684, 0.0012], ["Ga", 0.3337, 0.167, 0.0004], ["Ga", 0.493, 0.4975, 0.0005], ["Ga", 0.6677, 0.8381, 0.999], ["Ga", 0.502, 0.0029, 0.9999], ["Ga", 0.6635, 0.3326, 0.9991], ["Ga", 0.8325, 0.6674, 0.0069], ["Ga", 0.8334, 0.1689, 0.9989], ["N", 0.1665, 0.6692, 0.0149], ["N", 0.334, 0.0006, 0.0138], ["N", 0.165, 0.1642, 0.014], ["N", 0.3294, 0.5004, 0.0143], ["N", 0.5008, 0.8344, 0.014], ["N", 0.5, 0.3351, 0.0141], ["N", 0.6639, 0.667, 0.0128], ["N", 0.8322, 0.0026, 0.0138], ["N", 0.6686, 0.1703, 0.0138], ["N", 0.8344, 0.5001, 0.0126], ["N", 0.9987, 0.8363, 0.0137], ["N", 0.9994, 0.3343, 0.0136], ["Ga", 0.1669, 0.6667, 0.0562], ["Ga", 0.3343, 0.0005, 0.0557], ["Ga", 0.1666, 0.1665, 0.0556], ["Ga", 0.3322, 0.4997, 0.0559], ["Ga", 0.5003, 0.8338, 0.0556], ["Ga", 0.5, 0.3332, 0.0557], ["Ga", 0.6644, 0.667, 0.0561], ["Ga", 0.8334, 0.0009, 0.0554], ["Ga", 0.6673, 0.1669, 0.0554], ["Ga", 0.8335, 0.4978, 0.0561], ["Ga", 0.0017, 0.8359, 0.0564], ["Ga", 0.9999, 0.3328, 0.0554], ["N", 0.0, 0.5, 0.0695], ["N", 0.1667, 0.8333, 0.0695], ["N", 0.0, 0.0, 0.0695], ["N", 0.1667, 0.3333, 0.0695], ["N", 0.3333, 0.6667, 0.0695], ["N", 0.3333, 0.1667, 0.0695], ["N", 0.5, 0.5, 0.0695], ["N", 0.6667, 0.8333, 0.0695], ["N", 0.5, 0.0, 0.0695], ["N", 0.6667, 0.3333, 0.0695], ["N", 0.8333, 0.6667, 0.0695], ["N", 0.8333, 0.1667, 0.0695], ["Ga", 0.0, 0.5, 0.1114], ["Ga", 0.1667, 0.8333, 0.1114], ["Ga", 0.0, 0.0, 0.1114], ["Ga", 0.1667, 0.3333, 0.1114], ["Ga", 0.3333, 0.6667, 0.1114], ["Ga", 0.3333, 0.1667, 0.1114], ["Ga", 0.5, 0.5, 0.1114], ["Ga", 0.6667, 0.8333, 0.1114], ["Ga", 0.5, 0.0, 0.1114], ["Ga", 0.6667, 0.3333, 0.1114], ["Ga", 0.8333, 0.6667, 0.1114], ["Ga", 0.8333, 0.1667, 0.1114], ["N", 0.1667, 0.6667, 0.1252], ["N", 0.3333, 1.0, 0.1252], ["N", 0.1667, 0.1667, 0.1252], ["N", 0.3333, 0.5, 0.1252], ["N", 0.5, 0.8333, 0.1252], ["N", 0.5, 0.3333, 0.1252], ["N", 0.6667, 0.6667, 0.1252], ["N", 0.8333, 1.0, 0.1252], ["N", 0.6667, 0.1667, 0.1252], ["N", 0.8333, 0.5, 0.1252], ["N", 0.0, 0.8333, 0.1252], ["N", 1.0, 0.3333, 0.1252], ["Ga", 0.1667, 0.6667, 0.1672], ["Ga", 0.3333, 1.0, 0.1672], ["Ga", 0.1667, 0.1667, 0.1672], ["Ga", 0.3333, 0.5, 0.1672], ["Ga", 0.5, 0.8333, 0.1672], ["Ga", 0.5, 0.3333, 0.1672], ["Ga", 0.6667, 0.6667, 0.1672], ["Ga", 0.8333, 1.0, 0.1672], ["Ga", 0.6667, 0.1667, 0.1672], ["Ga", 0.8333, 0.5, 0.1672], ["Ga", 0.0, 0.8333, 0.1672], ["Ga", 1.0, 0.3333, 0.1672], ["N", 0.0, 0.5, 0.1809], ["N", 0.1667, 0.8333, 0.1809], ["N", 0.0, 0.0, 0.1809], ["N", 0.1667, 0.3333, 0.1809], ["N", 0.3333, 0.6667, 0.1809], ["N", 0.3333, 0.1667, 0.1809], ["N", 0.5, 0.5, 0.1809], ["N", 0.6667, 0.8333, 0.1809], ["N", 0.5, 0.0, 0.1809], ["N", 0.6667, 0.3333, 0.1809], ["N", 0.8333, 0.6667, 0.1809], ["N", 0.8333, 0.1667, 0.1809], ["Ga", 0.0, 0.5, 0.2229], ["Ga", 0.1667, 0.8333, 0.2229], ["Ga", 0.0, 0.0, 0.2229], ["Ga", 0.1667, 0.3333, 0.2229], ["Ga", 0.3333, 0.6667, 0.2229], ["Ga", 0.3333, 0.1667, 0.2229], ["Ga", 0.5, 0.5, 0.2229], ["Ga", 0.6667, 0.8333, 0.2229], ["Ga", 0.5, 0.0, 0.2229], ["Ga", 0.6667, 0.3333, 0.2229], ["Ga", 0.8333, 0.6667, 0.2229], ["Ga", 0.8333, 0.1667, 0.2229], ["N", 0.1667, 0.6667, 0.2366], ["N", 0.3333, 1.0, 0.2366], ["N", 0.1667, 0.1667, 0.2366], ["N", 0.3333, 0.5, 0.2366], ["N", 0.5, 0.8333, 0.2366], ["N", 0.5, 0.3333, 0.2366], ["N", 0.6667, 0.6667, 0.2366], ["N", 0.8333, 1.0, 0.2366], ["N", 0.6667, 0.1667, 0.2366], ["N", 0.8333, 0.5, 0.2366], ["N", 0.0, 0.8333, 0.2366], ["N", 1.0, 0.3333, 0.2366], ["H", 0.3333, 1.0, 0.2585], ["H", 0.1667, 0.1667, 0.2585], ["H", 0.3333, 0.5, 0.2585], ["H", 0.5, 0.8333, 0.2585], ["H", 0.6667, 0.6667, 0.2585], ["H", 0.6667, 0.1667, 0.2585], ["H", 0.8333, 0.5, 0.2585], ["H", 0.0, 0.8333, 0.2585], ["H", 1.0, 0.3333, 0.2585], ["O", 0.022, 0.2935, 0.8459], ["Ti", 0.8223, 0.3804, 0.7674], ["O", 0.1682, 0.5096, 0.6903], ["O", 0.301, 0.3011, 0.9148], ["O", 0.3314, 0.1665, 0.9611], ["Sc", 0.8763, 0.2501, 0.8762], ["O", 0.2117, 0.4788, 0.911], ["Sc", 0.6672, 0.1751, 0.9358], ["O", 0.0024, 0.6921, 0.6868], ["O", 0.6501, 0.7041, 0.8504], ["Sc", 0.9898, 0.3333, 0.6674], ["O", 0.7852, 0.8641, 0.8998], ["O", 0.091, 0.6387, 0.9066], ["O", 0.5113, 0.4707, 0.7465], ["Sc", 0.5268, 0.8124, 0.7134], ["Sc", 0.8338, 0.5065, 0.7085], ["Sc", 0.3908, 0.6372, 0.8291], ["O", 0.1539, 0.3096, 0.9609], ["O", 0.1668, 0.009, 0.9071], ["Sc", 0.3579, 0.4659, 0.7698], ["O", 0.7278, 0.1065, 0.8539], ["O", 0.3145, 0.4563, 0.8533], ["Ti", 0.0504, 0.4802, 0.8234], ["Ti", 0.1772, 0.6927, 0.9431], ["O", 0.1949, 0.6248, 0.8479], ["O", 0.3304, 0.1407, 0.6412], ["Sc", 0.8299, 0.9938, 0.9326], ["Ti", 0.1657, 0.2038, 0.7201], ["Sc", 0.4925, 0.3146, 0.935], ["O", 0.947, 0.7824, 0.8483], ["Sc", 0.1725, 0.6719, 0.6658], ["O", 0.3323, 0.6859, 0.9613], ["Ti", 0.8161, 0.7988, 0.8299], ["O", 0.2949, 0.2769, 0.7904], ["Sc", 0.8343, 0.0228, 0.7588], ["O", 0.1777, 0.3332, 0.6422], ["O", 0.1793, 0.3483, 0.741], ["O", 0.4821, 0.0065, 0.6416], ["O", 0.5074, 0.6532, 0.6893], ["O", 0.4696, 0.1293, 0.6967], ["O", 0.7025, 0.9787, 0.7921], ["O", 0.7848, 0.5065, 0.781], ["O", 0.8453, 0.3341, 0.6928], ["O", 0.3522, 0.6486, 0.745], ["O", 0.1998, 0.4722, 0.8028], ["O", 0.1723, 0.1615, 0.8539], ["Sc", 0.344, 0.5064, 0.6667], ["Sc", 0.0233, 0.3446, 0.9376], ["Sc", 0.5102, 0.827, 0.7757], ["O", 0.1367, 0.8364, 0.7437], ["Ti", 0.3642, 0.0141, 0.6662], ["O", 0.3118, 0.3068, 0.6925], ["Sc", 0.1905, 0.3109, 0.8813], ["O", 0.1571, 0.986, 0.6862], ["Sc", 0.6648, 0.6501, 0.6674], ["O", 0.5252, 0.0118, 0.9611], ["O", 0.2531, 0.9312, 0.8602], ["O", 0.8596, 0.1627, 0.6425], ["O", 0.8359, 0.7752, 0.7906], ["O", 0.5054, 0.6387, 0.7919], ["O", 0.4626, 0.4803, 0.9618], ["O", 0.8501, 0.68, 0.7373], ["Sc", 0.2961, 0.6654, 0.8864], ["Sc", 0.5105, 0.8461, 0.9383], ["O", 0.8539, 0.9689, 0.8424], ["O", 0.1619, 0.8295, 0.6404], ["Sc", 0.327, 0.966, 0.7274], ["O", 0.5356, 0.4838, 0.9107], ["O", 0.6792, 0.3298, 0.7357], ["O", 0.8066, 0.5928, 0.8977], ["O", 0.1432, 0.9108, 0.7981], ["Sc", 0.1648, 0.1349, 0.9392], ["O", 0.015, 0.4973, 0.6424], ["Sc", 0.6731, 0.6591, 0.8917], ["O", 0.8618, 0.8325, 0.6846], ["Sc", 0.0899, 0.9665, 0.8664], ["O", 0.5017, 0.514, 0.6414], ["O", 0.8104, 0.1835, 0.7482], ["O", 0.8901, 0.3332, 0.8009], ["Ti", 0.39, 0.5003, 0.9278], ["O", 0.6644, 0.0105, 0.9122], ["O", 0.9923, 0.1915, 0.9069], ["Sc", 0.2185, 0.8097, 0.8237], ["O", 0.3183, 0.851, 0.69], ["O", 0.9737, 0.508, 0.7452], ["O", 0.8421, 0.1808, 0.9587], ["O", 0.0063, 0.1244, 0.7938], ["O", 0.4787, 0.6782, 0.9116], ["O", 0.0421, 0.5181, 0.9606], ["Sc", 0.669, 0.914, 0.8699], ["O", 0.2912, 0.1488, 0.7382], ["Sc", 0.9796, 0.7101, 0.7756], ["Sc", 0.8247, 0.9919, 0.6675], ["O", 0.5113, 0.1746, 0.911], ["O", 0.9168, 0.4464, 0.8589], ["O", 0.148, 0.813, 0.9619], ["O", 0.9836, 0.0016, 0.9595], ["Ti", 0.9944, 0.817, 0.6594], ["O", 0.0302, 0.1677, 0.6896], ["O", 0.0547, 0.6273, 0.8045], ["O", 0.6892, 0.9913, 0.6964], ["Sc", 0.8468, 0.127, 0.8176], ["O", 0.6639, 0.8184, 0.7449], ["O", 0.3164, 0.6483, 0.6423], ["O", 0.8439, 0.6795, 0.6394], ["O", 0.0176, 0.0289, 0.7405], ["O", 0.6589, 0.4879, 0.6918], ["O", 0.3757, 0.7992, 0.8058], ["Sc", 0.1606, 0.5204, 0.7332], ["O", 0.0071, 0.9895, 0.6401], ["O", 0.4636, 0.7874, 0.8616], ["O", 0.8519, 0.3472, 0.9125], ["O", 0.4874, 0.9457, 0.7412], ["O", 0.692, 0.8317, 0.6423], ["O", 0.6747, 0.852, 0.9598], ["Sc", 0.1757, 0.1585, 0.6607], ["Sc", 0.0005, 0.8552, 0.7186], ["Sc", 0.1793, 0.2879, 0.821], ["O", 0.3347, 0.8259, 0.916], ["Sc", 0.1579, 0.0758, 0.7773], ["O", 0.6503, 0.326, 0.9598], ["Sc", 0.6921, 0.1646, 0.7148], ["Sc", 0.3381, 0.9975, 0.8989], ["Ti", 0.9132, 0.5217, 0.8932], ["Sc", 0.5024, 0.3354, 0.7165], ["Sc", 0.6799, 0.6488, 0.7618]]}, "structure_after_r2scan": {"lattice_angstrom": [[9.567, 5.524, 0.0], [-9.567, 5.524, 0.0], [0.0, 0.0, 46.611]], "sites_fractional": [["Ga", 0.0043, 0.5008, 0.6032], ["Ga", 0.1678, 0.8338, 0.6006], ["Ga", 0.9995, 0.9994, 0.6007], ["Ga", 0.1688, 0.3361, 0.6023], ["Ga", 0.3336, 0.6663, 0.6033], ["Ga", 0.3335, 0.1625, 0.6017], ["Ga", 0.5001, 0.5033, 0.6027], ["Ga", 0.6689, 0.8333, 0.6036], ["Ga", 0.4987, 0.998, 0.6025], ["Ga", 0.6679, 0.333, 0.5957], ["Ga", 0.8335, 0.6688, 0.6006], ["Ga", 0.8389, 0.1667, 0.6032], ["N", 0.1676, 0.667, 0.5881], ["N", 0.3347, 0.9992, 0.5872], ["N", 0.1689, 0.168, 0.5883], ["N", 0.3343, 0.5012, 0.588], ["N", 0.5015, 0.8332, 0.5893], ["N", 0.5001, 0.3337, 0.5889], ["N", 0.6666, 0.6666, 0.5878], ["N", 0.8334, 0.0, 0.5879], ["N", 0.6691, 0.1656, 0.5891], ["N", 0.8358, 0.5006, 0.5886], ["N", 0.0013, 0.8337, 0.5871], ["N", 0.0014, 0.3342, 0.5883], ["Ga", 0.1673, 0.6666, 0.5466], ["Ga", 0.3334, 0.9997, 0.546], ["Ga", 0.1667, 0.1672, 0.5465], ["Ga", 0.333, 0.5004, 0.5466], ["Ga", 0.5001, 0.8326, 0.5472], ["Ga", 0.4983, 0.3338, 0.546], ["Ga", 0.6663, 0.6672, 0.5464], ["Ga", 0.8329, 0.9996, 0.5465], ["Ga", 0.6672, 0.1645, 0.5461], ["Ga", 0.8358, 0.5018, 0.5459], ["Ga", 0.0006, 0.8339, 0.5458], ["Ga", 0.0005, 0.3334, 0.5467], ["N", 0.0, 0.5, 0.5325], ["N", 0.1667, 0.8333, 0.5325], ["N", 0.0, 0.0, 0.5325], ["N", 0.1667, 0.3333, 0.5325], ["N", 0.3333, 0.6667, 0.5325], ["N", 0.3333, 0.1667, 0.5325], ["N", 0.5, 0.5, 0.5325], ["N", 0.6667, 0.8333, 0.5325], ["N", 0.5, 0.0, 0.5325], ["N", 0.6667, 0.3333, 0.5325], ["N", 0.8333, 0.6667, 0.5325], ["N", 0.8333, 0.1667, 0.5325], ["Ga", 0.0, 0.5, 0.4905], ["Ga", 0.1667, 0.8333, 0.4905], ["Ga", 0.0, 0.0, 0.4905], ["Ga", 0.1667, 0.3333, 0.4905], ["Ga", 0.3333, 0.6667, 0.4905], ["Ga", 0.3333, 0.1667, 0.4905], ["Ga", 0.5, 0.5, 0.4905], ["Ga", 0.6667, 0.8333, 0.4905], ["Ga", 0.5, 0.0, 0.4905], ["Ga", 0.6667, 0.3333, 0.4905], ["Ga", 0.8333, 0.6667, 0.4905], ["Ga", 0.8333, 0.1667, 0.4905], ["N", 0.1667, 0.6667, 0.4768], ["N", 0.3333, 1.0, 0.4768], ["N", 0.1667, 0.1667, 0.4768], ["N", 0.3333, 0.5, 0.4768], ["N", 0.5, 0.8333, 0.4768], ["N", 0.5, 0.3333, 0.4768], ["N", 0.6667, 0.6667, 0.4768], ["N", 0.8333, 1.0, 0.4768], ["N", 0.6667, 0.1667, 0.4768], ["N", 0.8333, 0.5, 0.4768], ["N", 0.0, 0.8333, 0.4768], ["N", 1.0, 0.3333, 0.4768], ["Ga", 0.1667, 0.6667, 0.4348], ["Ga", 0.3333, 1.0, 0.4348], ["Ga", 0.1667, 0.1667, 0.4348], ["Ga", 0.3333, 0.5, 0.4348], ["Ga", 0.5, 0.8333, 0.4348], ["Ga", 0.5, 0.3333, 0.4348], ["Ga", 0.6667, 0.6667, 0.4348], ["Ga", 0.8333, 1.0, 0.4348], ["Ga", 0.6667, 0.1667, 0.4348], ["Ga", 0.8333, 0.5, 0.4348], ["Ga", 0.0, 0.8333, 0.4348], ["Ga", 1.0, 0.3333, 0.4348], ["N", 0.0, 0.5, 0.4211], ["N", 0.1667, 0.8333, 0.4211], ["N", 0.0, 0.0, 0.4211], ["N", 0.1667, 0.3333, 0.4211], ["N", 0.3333, 0.6667, 0.4211], ["N", 0.3333, 0.1667, 0.4211], ["N", 0.5, 0.5, 0.4211], ["N", 0.6667, 0.8333, 0.4211], ["N", 0.5, 0.0, 0.4211], ["N", 0.6667, 0.3333, 0.4211], ["N", 0.8333, 0.6667, 0.4211], ["N", 0.8333, 0.1667, 0.4211], ["Ga", 0.0, 0.5, 0.3791], ["Ga", 0.1667, 0.8333, 0.3791], ["Ga", 0.0, 0.0, 0.3791], ["Ga", 0.1667, 0.3333, 0.3791], ["Ga", 0.3333, 0.6667, 0.3791], ["Ga", 0.3333, 0.1667, 0.3791], ["Ga", 0.5, 0.5, 0.3791], ["Ga", 0.6667, 0.8333, 0.3791], ["Ga", 0.5, 0.0, 0.3791], ["Ga", 0.6667, 0.3333, 0.3791], ["Ga", 0.8333, 0.6667, 0.3791], ["Ga", 0.8333, 0.1667, 0.3791], ["N", 0.1667, 0.6667, 0.3653], ["N", 0.3333, 1.0, 0.3653], ["N", 0.1667, 0.1667, 0.3653], ["N", 0.3333, 0.5, 0.3653], ["N", 0.5, 0.8333, 0.3653], ["N", 0.5, 0.3333, 0.3653], ["N", 0.6667, 0.6667, 0.3653], ["N", 0.8333, 1.0, 0.3653], ["N", 0.6667, 0.1667, 0.3653], ["N", 0.8333, 0.5, 0.3653], ["N", 0.0, 0.8333, 0.3653], ["N", 1.0, 0.3333, 0.3653], ["H", 0.3333, 1.0, 0.3435], ["H", 0.1667, 0.1667, 0.3435], ["H", 0.3333, 0.5, 0.3435], ["H", 0.5, 0.8333, 0.3435], ["H", 0.6667, 0.6667, 0.3435], ["H", 0.6667, 0.1667, 0.3435], ["H", 0.8333, 0.5, 0.3435], ["H", 0.0, 0.8333, 0.3435], ["H", 1.0, 0.3333, 0.3435], ["Ga", 0.0053, 0.5018, 0.0001], ["Ga", 0.1671, 0.8335, 0.0005], ["Ga", 0.996, 0.0016, 0.9987], ["Ga", 0.1648, 0.3292, 1.0], ["Ga", 0.3326, 0.6674, 0.0011], ["Ga", 0.3322, 0.1652, 0.0001], ["Ga", 0.492, 0.4956, 0.0001], ["Ga", 0.6675, 0.8373, 0.9989], ["Ga", 0.5015, 0.0014, 0.9998], ["Ga", 0.6622, 0.3309, 0.9989], ["Ga", 0.8324, 0.6667, 0.0061], ["Ga", 0.8327, 0.1677, 0.9988], ["N", 0.1666, 0.6682, 0.0149], ["N", 0.3334, 0.9991, 0.0137], ["N", 0.1646, 0.1627, 0.0141], ["N", 0.3289, 0.499, 0.0142], ["N", 0.5008, 0.8335, 0.0141], ["N", 0.4988, 0.3334, 0.014], ["N", 0.6634, 0.6655, 0.0127], ["N", 0.8323, 0.0017, 0.0137], ["N", 0.6679, 0.1691, 0.0138], ["N", 0.8337, 0.4991, 0.0125], ["N", 0.9991, 0.8352, 0.0134], ["N", 0.9988, 0.333, 0.0138], ["Ga", 0.167, 0.6668, 0.056], ["Ga", 0.3341, 0.0003, 0.0554], ["Ga", 0.1665, 0.1663, 0.0555], ["Ga", 0.332, 0.4996, 0.0557], ["Ga", 0.5002, 0.8338, 0.0555], ["Ga", 0.4997, 0.333, 0.0555], ["Ga", 0.6643, 0.6668, 0.0558], ["Ga", 0.8334, 0.0009, 0.0552], ["Ga", 0.6672, 0.1667, 0.0552], ["Ga", 0.8333, 0.4978, 0.0558], ["Ga", 0.0017, 0.8358, 0.056], ["Ga", 0.9997, 0.3326, 0.0553], ["N", 0.0, 0.5, 0.0695], ["N", 0.1667, 0.8333, 0.0695], ["N", 0.0, 0.0, 0.0695], ["N", 0.1667, 0.3333, 0.0695], ["N", 0.3333, 0.6667, 0.0695], ["N", 0.3333, 0.1667, 0.0695], ["N", 0.5, 0.5, 0.0695], ["N", 0.6667, 0.8333, 0.0695], ["N", 0.5, 0.0, 0.0695], ["N", 0.6667, 0.3333, 0.0695], ["N", 0.8333, 0.6667, 0.0695], ["N", 0.8333, 0.1667, 0.0695], ["Ga", 0.0, 0.5, 0.1114], ["Ga", 0.1667, 0.8333, 0.1114], ["Ga", 0.0, 0.0, 0.1114], ["Ga", 0.1667, 0.3333, 0.1114], ["Ga", 0.3333, 0.6667, 0.1114], ["Ga", 0.3333, 0.1667, 0.1114], ["Ga", 0.5, 0.5, 0.1114], ["Ga", 0.6667, 0.8333, 0.1114], ["Ga", 0.5, 0.0, 0.1114], ["Ga", 0.6667, 0.3333, 0.1114], ["Ga", 0.8333, 0.6667, 0.1114], ["Ga", 0.8333, 0.1667, 0.1114], ["N", 0.1667, 0.6667, 0.1252], ["N", 0.3333, 1.0, 0.1252], ["N", 0.1667, 0.1667, 0.1252], ["N", 0.3333, 0.5, 0.1252], ["N", 0.5, 0.8333, 0.1252], ["N", 0.5, 0.3333, 0.1252], ["N", 0.6667, 0.6667, 0.1252], ["N", 0.8333, 1.0, 0.1252], ["N", 0.6667, 0.1667, 0.1252], ["N", 0.8333, 0.5, 0.1252], ["N", 0.0, 0.8333, 0.1252], ["N", 1.0, 0.3333, 0.1252], ["Ga", 0.1667, 0.6667, 0.1672], ["Ga", 0.3333, 1.0, 0.1672], ["Ga", 0.1667, 0.1667, 0.1672], ["Ga", 0.3333, 0.5, 0.1672], ["Ga", 0.5, 0.8333, 0.1672], ["Ga", 0.5, 0.3333, 0.1672], ["Ga", 0.6667, 0.6667, 0.1672], ["Ga", 0.8333, 1.0, 0.1672], ["Ga", 0.6667, 0.1667, 0.1672], ["Ga", 0.8333, 0.5, 0.1672], ["Ga", 0.0, 0.8333, 0.1672], ["Ga", 1.0, 0.3333, 0.1672], ["N", 0.0, 0.5, 0.1809], ["N", 0.1667, 0.8333, 0.1809], ["N", 0.0, 0.0, 0.1809], ["N", 0.1667, 0.3333, 0.1809], ["N", 0.3333, 0.6667, 0.1809], ["N", 0.3333, 0.1667, 0.1809], ["N", 0.5, 0.5, 0.1809], ["N", 0.6667, 0.8333, 0.1809], ["N", 0.5, 0.0, 0.1809], ["N", 0.6667, 0.3333, 0.1809], ["N", 0.8333, 0.6667, 0.1809], ["N", 0.8333, 0.1667, 0.1809], ["Ga", 0.0, 0.5, 0.2229], ["Ga", 0.1667, 0.8333, 0.2229], ["Ga", 0.0, 0.0, 0.2229], ["Ga", 0.1667, 0.3333, 0.2229], ["Ga", 0.3333, 0.6667, 0.2229], ["Ga", 0.3333, 0.1667, 0.2229], ["Ga", 0.5, 0.5, 0.2229], ["Ga", 0.6667, 0.8333, 0.2229], ["Ga", 0.5, 0.0, 0.2229], ["Ga", 0.6667, 0.3333, 0.2229], ["Ga", 0.8333, 0.6667, 0.2229], ["Ga", 0.8333, 0.1667, 0.2229], ["N", 0.1667, 0.6667, 0.2366], ["N", 0.3333, 1.0, 0.2366], ["N", 0.1667, 0.1667, 0.2366], ["N", 0.3333, 0.5, 0.2366], ["N", 0.5, 0.8333, 0.2366], ["N", 0.5, 0.3333, 0.2366], ["N", 0.6667, 0.6667, 0.2366], ["N", 0.8333, 1.0, 0.2366], ["N", 0.6667, 0.1667, 0.2366], ["N", 0.8333, 0.5, 0.2366], ["N", 0.0, 0.8333, 0.2366], ["N", 1.0, 0.3333, 0.2366], ["H", 0.3333, 1.0, 0.2585], ["H", 0.1667, 0.1667, 0.2585], ["H", 0.3333, 0.5, 0.2585], ["H", 0.5, 0.8333, 0.2585], ["H", 0.6667, 0.6667, 0.2585], ["H", 0.6667, 0.1667, 0.2585], ["H", 0.8333, 0.5, 0.2585], ["H", 0.0, 0.8333, 0.2585], ["H", 1.0, 0.3333, 0.2585], ["O", 0.02, 0.2941, 0.8468], ["Ti", 0.825, 0.3766, 0.7669], ["O", 0.1641, 0.5125, 0.6901], ["O", 0.2957, 0.2988, 0.9146], ["O", 0.3249, 0.1617, 0.961], ["Sc", 0.8716, 0.2465, 0.8767], ["O", 0.2088, 0.4805, 0.9146], ["Sc", 0.6634, 0.172, 0.9358], ["O", 0.0008, 0.6974, 0.6876], ["O", 0.6424, 0.6942, 0.8511], ["Sc", 0.9849, 0.3367, 0.6679], ["O", 0.7821, 0.863, 0.8997], ["O", 0.0855, 0.6325, 0.9063], ["O", 0.5029, 0.4698, 0.7471], ["Sc", 0.512, 0.8202, 0.7112], ["Sc", 0.8285, 0.5085, 0.7091], ["Sc", 0.3879, 0.6391, 0.8283], ["O", 0.1454, 0.2997, 0.9615], ["O", 0.1644, 0.006, 0.9062], ["Sc", 0.347, 0.4429, 0.7731], ["O", 0.7192, 0.1061, 0.8545], ["O", 0.3209, 0.4952, 0.8624], ["Ti", 0.045, 0.4765, 0.8252], ["Ti", 0.1776, 0.6864, 0.9423], ["O", 0.1881, 0.6261, 0.8473], ["O", 0.3252, 0.1423, 0.6409], ["Sc", 0.8273, 0.9913, 0.9326], ["Ti", 0.1625, 0.2122, 0.7206], ["Sc", 0.4864, 0.3091, 0.9348], ["O", 0.9391, 0.7828, 0.8505], ["Sc", 0.1691, 0.6741, 0.6657], ["O", 0.3338, 0.6838, 0.9616], ["Ti", 0.8064, 0.7917, 0.8309], ["O", 0.2741, 0.2512, 0.7903], ["Sc", 0.8233, 0.0271, 0.7575], ["O", 0.1767, 0.3353, 0.6419], ["O", 0.1835, 0.3603, 0.742], ["O", 0.4815, 0.0096, 0.6411], ["O", 0.5031, 0.6595, 0.6889], ["O", 0.463, 0.135, 0.6952], ["O", 0.6839, 0.9839, 0.7898], ["O", 0.7832, 0.4958, 0.7817], ["O", 0.8376, 0.3379, 0.6916], ["O", 0.349, 0.6814, 0.7414], ["O", 0.2035, 0.4598, 0.8054], ["O", 0.1699, 0.1664, 0.8532], ["Sc", 0.3405, 0.5083, 0.6669], ["Sc", 0.0214, 0.3426, 0.938], ["Sc", 0.4944, 0.8301, 0.7733], ["O", 0.1335, 0.8656, 0.7464], ["Ti", 0.3607, 0.0162, 0.665], ["O", 0.3069, 0.3145, 0.6923], ["Sc", 0.1885, 0.3157, 0.8807], ["O", 0.1536, 0.9866, 0.6862], ["Sc", 0.6617, 0.656, 0.6675], ["O", 0.5234, 0.0082, 0.9612], ["O", 0.2512, 0.9298, 0.8597], ["O", 0.8588, 0.1669, 0.6421], ["O", 0.8168, 0.7583, 0.7917], ["O", 0.4939, 0.6369, 0.7902], ["O", 0.4579, 0.4732, 0.9617], ["O", 0.8435, 0.6822, 0.7381], ["Sc", 0.2971, 0.6521, 0.8849], ["Sc", 0.5077, 0.8427, 0.9382], ["O", 0.8336, 0.962, 0.8408], ["O", 0.1612, 0.8336, 0.6406], ["Sc", 0.3211, 0.9765, 0.7256], ["O", 0.5322, 0.4772, 0.9103], ["O", 0.6751, 0.3358, 0.7344], ["O", 0.8038, 0.5902, 0.9003], ["O", 0.1199, 0.8987, 0.8009], ["Sc", 0.1607, 0.1315, 0.9384], ["O", 0.0135, 0.5013, 0.6422], ["Sc", 0.6698, 0.6561, 0.8924], ["O", 0.8581, 0.8375, 0.6845], ["Sc", 0.0934, 0.9684, 0.8653], ["O", 0.4996, 0.5183, 0.6415], ["O", 0.8056, 0.1911, 0.747], ["O", 0.8909, 0.3275, 0.8004], ["Ti", 0.3897, 0.4987, 0.9273], ["O", 0.6619, 0.0085, 0.9124], ["O", 0.99, 0.1918, 0.9067], ["Sc", 0.2093, 0.8028, 0.824], ["O", 0.3186, 0.855, 0.6896], ["O", 0.9734, 0.5121, 0.7445], ["O", 0.838, 0.1778, 0.9589], ["O", 0.9805, 0.1089, 0.7925], ["O", 0.4847, 0.6782, 0.9117], ["O", 0.0407, 0.5145, 0.9611], ["Sc", 0.6619, 0.9108, 0.8706], ["O", 0.2864, 0.1551, 0.7368], ["Sc", 0.9623, 0.6998, 0.7769], ["Sc", 0.8211, 0.9972, 0.6675], ["O", 0.5037, 0.166, 0.9116], ["O", 0.9119, 0.4441, 0.8584], ["O", 0.1506, 0.8079, 0.9614], ["O", 0.9812, 0.9981, 0.9595], ["Ti", 0.9929, 0.8216, 0.6603], ["O", 0.0274, 0.1745, 0.6895], ["O", 0.0498, 0.6189, 0.8039], ["O", 0.6848, 0.9981, 0.6957], ["Sc", 0.8188, 0.1174, 0.817], ["O", 0.6532, 0.8241, 0.7439], ["O", 0.3132, 0.6514, 0.6422], ["O", 0.843, 0.6841, 0.6397], ["O", 0.0094, 0.035, 0.7393], ["O", 0.6557, 0.4959, 0.6919], ["O", 0.3651, 0.7944, 0.805], ["Sc", 0.1628, 0.5304, 0.733], ["O", 0.0057, 0.9937, 0.6403], ["O", 0.4611, 0.7911, 0.8606], ["O", 0.8487, 0.345, 0.9124], ["O", 0.4887, 0.9684, 0.7395], ["O", 0.6899, 0.837, 0.6422], ["O", 0.6728, 0.8494, 0.96], ["Sc", 0.1729, 0.1625, 0.6613], ["Sc", 0.9898, 0.8575, 0.7191], ["Sc", 0.1367, 0.2516, 0.8177], ["O", 0.3324, 0.8172, 0.9155], ["Sc", 0.1447, 0.051, 0.7747], ["O", 0.6451, 0.3215, 0.9599], ["Sc", 0.6795, 0.1668, 0.7143], ["Sc", 0.3332, 0.9884, 0.8988], ["Ti", 0.9086, 0.5191, 0.8934], ["Sc", 0.5001, 0.3426, 0.7162], ["Sc", 0.6636, 0.6575, 0.7608]]}, "definitions": "The barrier for holes is the channel's valence edge less the insulator's, and that for electrons is the insulator's conduction edge less the channel's. By our own rule, the glass's valence edge passes over one filled level for every 20 anions, which in oxides usually puts it 0.2 to 0.7 eV under the highest, and with nitrogen can put it further. Its conduction edge passes over up to as many empty levels that are spread over fewer than ten atoms.", "run_times": ["r²SCAN and HSE06 on the channel's crystal (4 atoms): 11 s on 16 vCPUs (Intel Xeon).", "melt, quench and vibrations of the glass with PET-MAD, 6 runs (104 atoms): 1,713 to 5,032 s each on 4 vCPUs (AMD EPYC).", "r²SCAN relaxation of the glass in the DFT code, 6 runs (104 atoms): 136 to 363 s each on 16 vCPUs (AMD EPYC).", "levels of the glass in the DFT code, once with HSE06 and twice with dielectric-dependent PBE0, 6 runs (104 atoms): 237 to 515 s each on 16 vCPUs (AMD EPYC, Intel Xeon).", "melt and quench of the insulator on the channel with PET-MAD, 10 runs (294 atoms): 732 to 5,197 s each on 16 vCPUs (AMD EPYC, Intel Xeon).", "r²SCAN relaxation of the stack in the DFT code, 10 runs (384 atoms): 395 to 773 s each on 16 vCPUs (AMD EPYC, Intel Xeon)."]}